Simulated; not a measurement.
{"formula": "ZrNiGe", "space_group": "Pnma", "property": "surface energy and work function", "of": {"face": "(1 0 0)", "termination": "half a plane of Zr, with half a plane of Zr at 0.22 Å and Ni at 1.02 Å beneath it as cut"}, "method": {"name": "r²SCAN on a slab", "program": "dft", "known_error": "In our r²SCAN tests, work functions were 0.2 eV too low on average and up to 0.7 (37 faces of 16 crystals), and five elements' mean surface energies within 21% of measurement; compounds' are untested."}, "notes": ["The slab has no spin, so any moment that Ni would take up at the face is left out.", "The surface stress is rough: in our test on one face of a metal, it went from 0.8 to 1.9 N/m with the mesh and the thickness.", "The cut isn't flat, but goes round some atoms.", "The cut breaks 21.1 Zr–Ni (2.84 to 3.12 Å), 17.6 Zr–Ge (2.75 to 2.80 Å), 7.0 Ni–Ge (2.47 Å), 7.0 Ni–Ni (2.82 Å) and 7.0 Zr–Zr (3.39 Å) bonds per nm², for the two new faces together.", "The slab is bare and stoichiometric. A learned potential (PET-OMat) chose its cut and starting positions, from which r²SCAN relaxed it. A reconstruction may have been missed, and no other thickness was tried."], "values": {"surface_energy_J_per_m2": 2.28, "work_function_eV": 3.71, "tensile_surface_stress_averaged_over_directions_N_per_m": 1.2, "outer_atoms_move_out_from_slab_middle_A": {"Zr": -0.27}}, "structure": {"cell": {"a": 6.56, "b": 3.879, "c": 7.328}, "sites": [["Zr", "4c", 0.0165, 0.25, 0.1914], ["Ni", "4c", 0.1395, 0.25, 0.5625], ["Ge", "4c", 0.2676, 0.25, 0.8873]], "relaxed_in": "r²SCAN", "starting_structure": "a calculated one from the Materials Project", "slab": {"atoms": 48, "thickness_A": 13.1, "surface_cell": {"a": 3.88, "b": 14.66, "gamma": 90.0}}}, "ground_state": {"method": "r²SCAN", "program": "dft", "energy_above_hull_meV_per_atom": 33, "magnetic_order": "none"}, "notes_on_the_results": {"notes": ["The remaining notes are on the crystal's structure and ground state.", "The crystal lies 33 meV per atom above another structure of this formula, one built by analogy with a form of ZrNiSn, in space group F-43m."]}, "run_times": {"this_property": ["The learned potential PET-OMat, first guess at the structure, which DFT may not use (12 atoms): 8 s on 4 vCPUs (AMD EPYC).", "The learned potential PET-OMat, screening and relaxations of candidate slabs, 3 runs (at most 112 atoms): from 52 s (1 face) to 2.5 min (13 faces) on 16 vCPUs, summing to 4.4 min.", "r²SCAN relaxation in a fixed cell (36 atoms, 40 k-points, cell with vacuum, 8 steps): 83 s on 16 vCPUs (Intel Xeon).", "r²SCAN single point (36 atoms, 84 k-points, cell with vacuum): 3.5 min on 4 vCPUs (Intel Xeon Platinum 8488C).", "r²SCAN single point, 2 runs: 34 s (12 atoms, 1,176 k-points) and 48 s (24 atoms, 560 k-points) on 16 vCPUs.", "r²SCAN relaxation in a fixed cell, 2 runs (cell with vacuum): 39 s (24 atoms, 60 k-points, 5 steps) and 83 s (48 atoms, 30 k-points, 6 steps) on 16 vCPUs (AMD EPYC).", "r²SCAN single point, 3 runs: from 22 s (12 atoms, 1,134 k-points) to 75 s (48 atoms, 56 k-points, cell with vacuum) on 16 vCPUs (AMD EPYC), summing to 2.1 min.", "Together these used 3.3 vCPU-hours.", "These runs were for 3 cuts of its faces together."]}}